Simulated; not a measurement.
{"formula": "CaCF", "space_group": "C2/m", "property": "Bader charges", "method": {"name": "r²SCAN, with Bader's analysis of the density", "program": "our DFT code", "known_error": "In our tests on over 100 crystals, our DFT code's and VASP's mean charges of an element differed by 0.01 e in the median, and by about 0.3 e at most, in perchlorates, where our DFT code's match a calculation with all the electrons."}, "notes": ["A Bader charge is not an oxidation state: in a salt it's usually smaller, and in an alloy it also counts how the atoms share the space.", "Our own script averages the atoms' charges, and gives any maximum of the density on a bond between two like atoms of a non-metal or metalloid to those atoms.", "The remaining notes are on the crystal's structure and ground state.", "The gap in r²SCAN is typically 20 to 30% too narrow, by our tests."], "structure": {"cell": {"a": 5.716, "b": 5.266, "c": 5.98, "beta": 104.76}, "sites": [["Ca", "4i", 0.1986, 0, 0.2759], ["C", "4g", 0, 0.3811, 0], ["F", "4h", 0, 0.2447, 0.5]], "relaxed_in": "r²SCAN", "starting_structure": "a calculated one from the Alexandria database"}, "values": {"mean_charges_e": {"Ca": 1.63, "C": -0.78, "F": -0.85}, "mean_basin_volumes_Å3": {"Ca": 12.1, "C": 17.5, "F": 13.9}}, "ground_state": {"method": "r²SCAN", "program": "our DFT code", "energy_above_hull_meV_per_atom": 72, "magnetic_order": "none"}, "run_times": {"this_property": ["Our DFT code, r²SCAN single point with Bader charges (6 atoms, 484 k-points): 14 s on 4 vCPUs (Intel Xeon)."]}}